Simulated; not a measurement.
{"formula": "Ba5Ca", "space_group": "C2/m", "property": "Bader charges", "method": {"name": "r²SCAN, with Bader's analysis of the density", "program": "our DFT code", "known_error": "In our tests on over 100 crystals, our DFT code's and VASP's mean charges of an element differed by 0.01 e in the median, and by about 0.3 e at most, in perchlorates, where our DFT code's match a calculation with all the electrons."}, "notes": ["Sites are numbered by element in the order of the structure's list, and are given only where an element's atoms differ by 0.05 e or more.", "A Bader charge is not an oxidation state: in a salt it's usually smaller, and in an alloy it also counts how the atoms share the space.", "Our own script averages the atoms' charges, and gives any maximum of the density on a bond between two like atoms of a non-metal or metalloid to those atoms.", "Electrons between the atoms, as in an electride, count as an atom's unless the density has a maximum there."], "caution": "The crystal's structure or ground state is in some doubt; see the notes after the results.", "values": {"mean_charges_e": {"Ba": 0.21, "Ca": -1.04}, "charges_of_unlike_sites_e": {"Ba1": 0.09, "Ba2": 0.3, "Ba3": 0.18}, "mean_basin_volumes_Å3": {"Ba": 60.6, "Ca": 76.8}}, "structure": {"cell": {"a": 15.937, "b": 5.013, "c": 10.084, "beta": 109.38}, "sites": [["Ba", "2a", 0, 0, 0], ["Ba", "4i", 0.3348, 0, 0.1828], ["Ba", "4i", 0.3434, 0, 0.6541], ["Ca", "2c", 0, 0, 0.5]], "relaxed_in": "r²SCAN", "starting_structure": "a calculated one from the Alexandria database"}, "ground_state": {"method": "r²SCAN", "program": "our DFT code", "energy_above_hull_meV_per_atom": 0, "magnetic_order": "ferrimagnetic", "kind_of_order_is_decided_in_this_method": false}, "notes_on_the_results": {"notes": ["The remaining notes are on the crystal's structure and ground state.", "The magnetic order is undecided, since a rougher run with opposed spins, which are slight within the atomic spheres, ended near or below parallel spins and wasn't followed up. DFT often gives a metal weak moments that the real one lacks, so this one's may not be real."]}, "run_times": {"this_property": ["Our DFT code, r²SCAN single point with Bader charges, 2 runs (6 atoms, 240 k-points, spin-polarised): 2.3 to 12 min each on 16 vCPUs (AMD EPYC)."]}}